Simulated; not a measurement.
{"step": "WO2(C2H4)Cl* → WO2Cl* + C2H4*", "face": "W(110)", "about": "Part of a network of reactions for the thermal atomic layer deposition of W on itself. The slab was cut from the crystal at rev-vdW-DF2's lattice (a = 3.172 Å), and is 6.7 Å thick, with its lowest 50% of atoms held. In rev-vdW-DF2's tests of this slab with Cl, CO and an adatom, a finer k-mesh than the energies' moved an energy of adsorption by up to 0.04 eV (2.1%), a wider cell (where the site was the same) by 0.010 eV (0.5%), and more held layers by 0.02 eV (0.8%), where the percentages are of those energies' mean size.", "method": "Plane-wave PAW DFT in our DFT code. rev-vdW-DF2 made the structures and vibrations, from starts that learned potentials proposed, and r²SCAN+rVV10, optB88-vdW and RPBE are single points on those structures. optB88-vdW is close kin to rev-vdW-DF2, so their agreement shows little, and RPBE has no dispersion, so it binds large fragments too weakly. A star marks what is adsorbed. Each fragment is alone in its cell on a clean face, where a film that grows is crowded and rough. Energies are electronic, with no zero-point energy unless they say so. The slab is W64, with its lowest 32 atoms held, in a cell of 1.14 nm² by 25 Å, with a dipole correction. Its k-mesh is 3×3 for structures and 3×3 for energies, which are extrapolated from a Gaussian smearing of 0.2 eV. Each energy had a search for lower electronic states. rev-vdW-DF2's also tested for a magnet, and the other methods have spin only where it found one. Wavenumbers are with the slab held still, so by the reduced mass the stretch of a bond to one of its atoms is too low, by up to about half where that atom is much the lighter. Reactants and products are each at their lowest found, and apart, from runs that aren't among those timed here. Atoms count as bonded within 1.22 times the sum of their covalent radii plus 0.1 Å, and hollows of different stacking aren't told apart.", "search": "The learned potential PET-MAD began 32 scans, and refined the lowest, which it also tried at 24 other places. Another learned potential climbed from 32 copies of the lowest tops. DFT tried 3 of the lowest paths, and a lower one may exist. Moves between sites and conformers are taken to be faster than the step. One calculator jumped between all these structures, which is the likely cause of any warning on its trajectory's energy.", "known_errors": ["Against 15 barriers of small molecules on Ru, Rh, Ir and NiAl, derived from measurements (three are those of functionals that match molecular beams, one of them RPBE), the mean absolute error was 0.41 eV (46% of the mean size) in rev-vdW-DF2, 0.50 (55%) in r²SCAN+rVV10, 0.35 (39%) in optB88-vdW and 0.16 (18%) in RPBE. On average rev-vdW-DF2 put the 7 from the gas 0.56 eV (77%) too low, the 5 splittings on the surface 0.29 eV (31%) too low and the 3 recombinations 0.28 eV (22%) too high. In rev-vdW-DF2, 29 differences between them of over 0.2 eV (0.87 on average) were 58% off, and 86% had the right sign. So rev-vdW-DF2 missed our pass mark (0.2 eV and 25%, with differences under 50% off and 85% right in sign). RPBE met it. Trends between faces are barely tested. No measured case had a halogen, a precursor or a large ligand, or was on Mo or a silicide.", "In all 26 whole reactions that were checked against tabulated enthalpies (of metal halides, carbonyls and RuO₄), all four methods put the way from the gaseous precursor to the film too far uphill, by a mean 1.6 to 1.9 eV a molecule (47% to 57% of the mean size). Their spread doesn't show this error, and how it's shared among the steps is unknown.", "A random 162 steps were searched again on PET-MAD alone, about three times as hard and from another seed. In rev-vdW-DF2 its top was over 0.1 eV lower (about 14% of a typical barrier) in 24, and that much higher in 11. Only 10 of the lower ones were converged saddles that lead to the products, and those were at most 0.5 eV lower.", "As a test of the program alone, VASP made r²SCAN+rVV10 single points on the same structures for 1099 steps of smaller fragments without spin. Its barriers differed from our DFT code's by a mean 0.004 eV (0.6% of their mean size), and by at most 0.03."], "outcome": "The top is a saddle that was converged on DFT's forces, with a negative curvature along its mode. DFT relaxations from its two sides gave the structures before and after it. Those could stop at 0.05 eV/Å, so either may be a shelf and no true minimum.", "top_above_the_reactants_eV": {"rev-vdW-DF2": 0.84, "r²SCAN+rVV10": 0.9, "optB88-vdW": 0.78, "RPBE": 0.84, "range": "0.12 eV, 14% of their mean size (0.12 eV without RPBE)"}, "reaction_energy_eV": {"rev-vdW-DF2": -0.32, "r²SCAN+rVV10": -0.32, "optB88-vdW": -0.35, "RPBE": -0.55, "range": "0.23 eV, 60% of their mean size (0.03 eV without RPBE)", "signs": "agree"}, "rates": {"about": "By transition-state theory, at kT/h over the highest in free energy of the top and the two sides, with no tunnelling, diffusion or count of equivalent paths. Where two fragments meet, a constant is per site, and is to be multiplied by both coverages. The adsorbate's atoms vibrate harmonically on a rigid slab, with imaginary modes and those under 50 cm⁻¹ raised to that, which understates the entropy of what is loosely bound.", "°C": [200, 300, 400], "forward": {"rev-vdW-DF2_zero_point_change_to_the_top_eV": 0.0, "rev-vdW-DF2_prefactor_over_the_top_at_300_°C_per_s": "1.2e+13", "log10_rate_constant_per_s": {"rev-vdW-DF2": [4.0, 5.7, 6.8], "r²SCAN+rVV10": [3.4, 5.1, 6.3], "optB88-vdW": [4.7, 6.2, 7.2], "RPBE": [4.0, 5.7, 6.8], "range": [1.3, 1.1, 0.9], "range_without_RPBE": [1.3, 1.1, 0.9]}}, "backward": {"rev-vdW-DF2_zero_point_change_to_the_top_eV": 0.02, "rev-vdW-DF2_prefactor_over_the_top_at_300_°C_per_s": "3.2e+12", "log10_rate_constant_per_s": {"rev-vdW-DF2": [-0.1, 2.1, 3.7], "r²SCAN+rVV10": [-0.8, 1.6, 3.2], "optB88-vdW": [0.2, 2.3, 3.9], "RPBE": [-2.5, 0.1, 2.0], "range": [2.7, 2.2, 1.9], "range_without_RPBE": [1.0, 0.7, 0.7]}}}, "in_rev-vdW-DF2": {"apart": {"WO2(C2H4)Cl*": "W to 4 W; C to 1 W; C to 3 W; H to 1 W (×2); O to 2 W; O to 3 W", "WO2Cl*": "W to 4 W; O to 1 W; O to 3 W", "C2H4*": "C to 3 W; H to 1 W (×2); C to 2 W"}, "along_the_path": {"before": {"eV_against_the_top_on_the_structures_mesh": -0.53, "parting_W1–C2_Å": 2.32, "bonded": "W to 4 W; C to 1 W; C to 3 W; H to 1 W; O to 3 W (×2)"}, "top": {"eV_against_the_top_on_the_structures_mesh": 0.0, "parting_W1–C2_Å": 3.31, "bonded": "W to 4 W; C to 1 W; C to 3 W; H to 1 W; O to 3 W (×2)"}, "after": {"eV_against_the_top_on_the_structures_mesh": -0.59, "parting_W1–C2_Å": 4.28, "bonded": "W to 4 W; C to 2 W (×2); H to 1 W (×2); O to 2 W; O to 3 W"}}, "at_the_top": {"bonds_to_the_slab_Å": {"W1–W(s)": [2.54, 2.67, 2.88, 2.91], "C2–W(s)": [2.2], "C5–W(s)": [2.26, 2.41, 2.59], "H6–W(s)": [2.02], "O9–W(s)": [2.08, 2.17, 2.25], "O10–W(s)": [2.13, 2.19, 2.2]}, "own_bonds_Å": {"C2–C5": 1.48, "C5–H6": 1.16, "W1–Cl8": 2.26, "W1–O9": 2.12, "W1–O10": 2.08}, "bader_charge_e": -2.48, "bader_charges_e": {"W1": 0.98, "C2": -0.24, "C5": -0.48, "Cl8": -0.53, "O9": -1.13, "O10": -1.14}, "work_function_eV": {"clean": 5.02, "with_it": 4.7}, "d_band_centre_of_the_bonded_atoms_when_clean_eV": 0.0, "largest_move_of_a_slab_atom_Å": 0.35, "wavenumbers_cm-1": "29i 62 67 88 107 156 238 266 312 326 371 380 384 393 439 448 504 662 687 878 925 1030 1076 1126 1333 1389 2339 2812 2933 2999", "structure_Å": "W1 0.00 0.00 2.00; C2 2.85 -1.64 2.35; H3 2.15 -1.38 3.15; H4 3.39 -2.57 2.60; C5 3.75 -0.58 1.84; H6 4.85 -0.91 1.97; H7 3.68 0.42 2.32; Cl8 0.67 1.09 3.86; O9 0.28 -2.03 1.44; O10 -1.95 -0.43 1.39; W(s) -0.82 -1.32 -0.17; W(s) -1.72 1.35 0.12; W(s) 2.01 -1.31 0.35; W(s) 1.02 1.29 0.06; W(s) 4.84 -1.27 -0.02; W(s) 3.76 1.30 0.04; W(s) 0.18 -3.82 0.08; W(s) -3.49 -1.23 0.05"}}, "run_times": ["a search for a fragment's poses with the learned potential PET-MAD (74 atoms): 585 s on 16 vCPUs (Intel Xeon).", "a search for a step's saddles with the learned potential PET-MAD (74 atoms): 1,512 s on 16 vCPUs (Intel Xeon).", "rev-vdW-DF2 search for a saddle and its ends in our DFT code, with the learned potential PET-MAD choosing the steps, 2 runs (74 atoms): 1,946 to 2,425 s each on 16 vCPUs (AMD EPYC).", "rev-vdW-DF2 relaxation of a slab in our DFT code (64 atoms): 78 s on 16 vCPUs (Intel Xeon).", "rev-vdW-DF2 single point on a slab in our DFT code, with a search for lower electronic states, 3 runs (64 to 74 atoms): 122 to 996 s each on 16 vCPUs (AMD EPYC, Intel Xeon).", "r²SCAN+rVV10 single point on a slab in our DFT code, with a search for lower electronic states, 2 runs (64 to 74 atoms): 151 to 167 s each on 16 vCPUs (AMD EPYC).", "optB88-vdW single point on a slab in our DFT code, with a search for lower electronic states, 2 runs (64 to 74 atoms): 45 to 79 s each on 16 vCPUs (AMD EPYC).", "RPBE single point on a slab in our DFT code, with a search for lower electronic states, 2 runs (64 to 74 atoms): 29 to 149 s each on 16 vCPUs (AMD EPYC, Intel Xeon).", "searches for saddles and their ends with a learned potential, and not DFT (74 atoms): 8 s on one shared H100.", "rev-vdW-DF2 force constants of an adsorbate by finite differences in our DFT code, 2 runs (74 atoms): 1,268 to 1,599 s each on 16 vCPUs (AMD EPYC, Intel Xeon)."]}